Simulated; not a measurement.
{"property": "hyperfine couplings of a paramagnetic defect, as ESR and ENDOR would see them", "host": "wurtzite AlN", "formula": "AlN", "defect": "S on a site of N next to a vacancy of Al", "symbol": "S_N–v_Al", "charge": 0, "spin_S": "1", "method": "Every coupling is calculated by DFT, and not measured, in the plane-wave PAW program VASP 6.6.1 (a patched build), with the tensors as in Szász, Hornos, Marsman and Gali (Phys. Rev. B 88, 075202). Each is under its method's name: the screened hybrid HSE06; DD-PBE0, an unscreened hybrid with a share of 1/ε∞ = 0.236 of exact exchange (with ε∞ from r²SCAN in our DFT code); the meta-GGA r²SCAN; or the GGA PBEsol. With less exact exchange a trapped carrier tends to spread further. The cell has 160 sites, on r²SCAN's lattice from our DFT code, with the Γ point alone, a cutoff of 400 eV and the PAW files Al_GW, N and S_GW. The starting structure and the spin came from an earlier search over sites, shapes and spins, in r²SCAN and HSE06 in our DFT code. HSE06 relaxed it at that spin, aiming at forces under 0.05 eV/Å. Each method was then made self-consistent at that one structure and spin, from HSE06's orbitals. To show the one k-point's error, which is probably smaller in the hybrids, PBEsol was also run on a 2×2×2 Monkhorst–Pack mesh. The contact term includes VASP's perturbative term for the core's polarisation at N, which VASP finds with a GGA's potential in every method. It leaves out the frozen core's polarisation at Al and S. No zero-field splitting is given, since this method can't give one for spins on heavier atoms or on separate anions. The calculation is scalar-relativistic, with no spin–orbit coupling, and so has no g shift and no orbital term. It has no vibrations either. Nuclear spins, moments and abundances are from EasySpin's table, after Stone (IAEA INDC(NDS)-0658 and 0650).", "lab_check": "For nuclei other than transition-metal guests' own, the method passed its check against 73 measured couplings of 45 centres: HSE06's median error in a coupling's size was 7%, with 65 within 30%. DD-PBE0's was 7%, r²SCAN's 10% and PBEsol's 19%. HSE06's median error in 16 measured quadrupole couplings' sizes was 8%, and 58 of 71 centres had the point group of their source's model. Signs weren't checked, and many of the measured values were read from abstracts or from others' tables. Another 8 measured centres have no finished calculation.", "known_error": "In tests in HSE06 on a few centres, the largest coupling of the atom with the most spin changed by up to 7% in a cell twice as large (5 centres, in SiC, AlN, Si₃N₄ and HfO₂), by up to 3% with a higher cutoff and finer grids (9 centres), and by under 1% when relaxed further (10). In the first two of those tests, weaker couplings changed by up to 11% and 6%. All of those were at the Γ point. For five more centres in smaller cells of InGaZnO₄, In₂O₃ and ZnO, three of them at a mean-value point, the higher cutoff and finer grids changed none by over 4%. In narrower gaps the spin reaches further, and the errors are larger: for Se⁺ in Si, in PBEsol, 512 sites on a mesh changed the nearest Si's coupling by about 20%, and a weaker one by over a factor of two. Each PAW file was tested on a few small radicals or free ions, against all-electron X2C in PySCF in the same functional, with the coupling's operator by our own code. Each isotope below has VASP's error in a for the worst test with s-like spin, and for the worst with pure p or d spin, whose a comes from polarisation alone, where there was such a test. Those errors are percentages of the all-electron HSE06 value, and a positive one lies on the side away from zero. With p or d spin, much of r²SCAN's and PBEsol's difference from HSE06 in a is this error in the core's treatment, so b and the atoms' spins compare the functionals more fairly. The field gradients weren't tested in that way. Quadrupole couplings of B, Zn, Ga, Ge and In may be somewhat off. Searching 61 defects again, with three times the random moves, found a lower state at 7 of their 183 stable charges (4%).", "definitions": "Couplings are for H = S·A·I, with the state's whole spin S, and include the sign of the isotope's magnetic moment. The isotropic part a is the contact term. The axial part b is half of the dipolar principal value of largest size, so an axial tensor has a + 2b along its axis and a − b across it. At g = 2, 28.0 MHz splits a line by 1 mT. Vzz is the electric field gradient's principal value of largest size, and η is |Vxx − Vyy|/|Vzz|. In the methods other than HSE06, b and Vzz are from the principal values whose axes lie nearest to HSE06's. An atom's spin is the net spin, in electrons, of all the space that is nearer to it than to any other atom, so a vacancy's is shared among its neighbours. The parts by angular momentum are those within its PAW sphere, which misses much of a diffuse orbital and can take in some of a neighbour's. Places are in Å from the defect's middle. They and the axes are in the Cartesian frame of the primitive cell below. A small v is a vacancy.", "notes": ["The quadrupole coupling of Al may be somewhat too small, through its PAW file."], "structure_in_HSE06": {"in_words": "One S lies 0.44 Å from a 4-fold site of N, with 3 Al at 2.25 Å. A 4-fold site of Al is empty, 1.45 Å from the S.", "atoms_as_element_x_y_z_spin": ["S -0.59 -0.34 -0.25 0.09", "N 0.58 2.39 -0.44 0.82", "N 2.36 -0.69 -0.45 0.82", "N 0.60 0.35 2.46 0.02", "Al -0.93 -2.49 0.32 0.01", "Al -2.62 0.44 0.33 0.01", "Al -0.93 -0.54 -2.46 0.00"]}, "spin_on_all_atoms_by_element": {"HSE06": {"Al": 0.04, "N": 1.88, "S": 0.09}, "DD-PBE0": {"Al": 0.04, "N": 1.87, "S": 0.09}, "r²SCAN": {"Al": 0.03, "N": 1.88, "S": 0.09}, "PBEsol": {"Al": 0.07, "N": 1.83, "S": 0.1}, "PBEsol on the mesh": {"Al": 0.07, "N": 1.84, "S": 0.09}}, "isotopes": {"³³S": {"I": "3/2", "γ/2π_MHz/T": 3.272, "Q_barn": -0.0678, "natural_abundance_percent": 0.76, "tests_on_radicals": {"with s-like spin": {"all_electron_a_in_HSE06_MHz": 230, "VASP's_error_percent": {"HSE06": 1, "r²SCAN": -3, "PBEsol": 3}}, "with pure p spin": {"all_electron_a_in_HSE06_MHz": 34.3, "VASP's_error_percent": {"HSE06": -1, "r²SCAN": -18, "PBEsol": 18}}, "VASP's_error_in_b_in_HSE06_percent": 0}}, "¹⁴N": {"I": "1", "γ/2π_MHz/T": 3.078, "Q_barn": 0.02044, "natural_abundance_percent": 99.632, "tests_on_radicals": {"with s-like spin": {"all_electron_a_in_HSE06_MHz": 127, "VASP's_error_percent": {"HSE06": 2, "r²SCAN": 13, "PBEsol": 5}}, "with pure p spin": {"all_electron_a_in_HSE06_MHz": 26.2, "VASP's_error_percent": {"HSE06": 6, "r²SCAN": 67, "PBEsol": 22}}, "VASP's_error_in_b_in_HSE06_percent": 3}}, "²⁷Al": {"I": "5/2", "γ/2π_MHz/T": 11.103, "Q_barn": 0.1466, "natural_abundance_percent": 100.0, "tests_on_radicals": {"with s-like spin": {"all_electron_a_in_HSE06_MHz": 640, "VASP's_error_percent": {"HSE06": -1, "r²SCAN": -5, "PBEsol": 0}}, "with pure p spin": {"all_electron_a_in_HSE06_MHz": -118, "VASP's_error_percent": {"HSE06": 4, "r²SCAN": 11, "PBEsol": -4}}, "VASP's_error_in_b_in_HSE06_percent": 0}}}, "about_the_shells": "No symmetry was imposed on the runs. The approximate point group has those of the crystal's operations that keep the nearby atoms within 0.07 Å (0.2 Å in a flexible network, if its bonds match), and the main spins and their couplings within 15%, in HSE06 or on a mesh if one was run. Spins and tensors are averaged over it, since the supercell and its k-point often have less symmetry than the defect. Where they split like nuclei by more than that, the group found is too low. A shell is the nuclei of one element that lie about as far from the defect's middle and whose principal values match within about 5% of the largest, by symmetry or by chance. Its values are their mean, and its place, neighbours and axis are those of one of them. Only the defect's own atoms, those with the most spin and the most strongly coupled are given, and none that lies nearly as close to the defect's image in the next cell. The values are for one frozen structure, whose spin can be gathered on fewer atoms than ESR finds. A real centre that hops or tunnels between like distortions shows their average, and one on another of the host's sites may differ.", "approximate_point_group": "Cs", "shells": [{"nucleus": "³³S", "count": 1, "role": "the defect's own", "place_Å": "-0.59 -0.34 -0.25", "from_the_nearest_atom_with_the_most_spin_Å": 2.98, "neighbours": "3 Al at 2.25 Å", "spin_on_each_atom": {"HSE06": 0.086, "DD-PBE0": 0.087, "r²SCAN": 0.091, "PBEsol": 0.102, "PBEsol on the mesh": 0.092}, "spin_in_its_sphere_in_HSE06": {"s": 0.011, "p": 0.054, "d": 0.003}, "isotropic_a_MHz": {"HSE06": 26.7, "DD-PBE0": 26.6, "r²SCAN": 26.3, "PBEsol": 14.7, "PBEsol on the mesh": 13.9}, "axial_b_MHz": {"HSE06": 3.17, "DD-PBE0": 3.19, "r²SCAN": 3.15, "PBEsol": 2.96, "PBEsol on the mesh": 2.53}, "principal_values_in_HSE06_MHz": [33.0, 24.7, 22.3], "axis_of_b_in_HSE06": "0.86 0.50 0.09", "quadrupole_coupling_eQVzz/h_MHz": {"HSE06": 2.79, "DD-PBE0": 2.81, "r²SCAN": 3.06, "PBEsol": 4.25, "PBEsol on the mesh": 4.07}, "η_in_HSE06": 0.61}, {"nucleus": "¹⁴N", "count": 2, "role": "the one with the most spin in HSE06", "place_Å": "0.58 2.39 -0.44", "neighbours": "3 Al at 1.88 to 1.89 Å", "spin_on_each_atom": {"HSE06": 0.824, "DD-PBE0": 0.822, "r²SCAN": 0.798, "PBEsol": 0.689, "PBEsol on the mesh": 0.688}, "spin_in_its_sphere_in_HSE06": {"s": 0.021, "p": 0.519}, "isotropic_a_MHz": {"HSE06": 15.1, "DD-PBE0": 14.8, "r²SCAN": 26.2, "PBEsol": 10.8, "PBEsol on the mesh": 10.8}, "core's_part_of_a_in_HSE06_MHz": -18.6, "axial_b_MHz": {"HSE06": 18.7, "DD-PBE0": 18.7, "r²SCAN": 18.5, "PBEsol": 15.5, "PBEsol on the mesh": 15.5}, "principal_values_in_HSE06_MHz": [52.6, -3.74, -3.58], "axis_of_b_in_HSE06": "0.04 0.95 -0.32", "quadrupole_coupling_eQVzz/h_MHz": {"HSE06": 5.45, "DD-PBE0": 5.44, "r²SCAN": 5.27, "PBEsol": 4.43, "PBEsol on the mesh": 4.44}, "η_in_HSE06": 0.04}, {"nucleus": "²⁷Al", "count": 2, "place_Å": "-1.01 3.05 0.29", "from_the_nearest_atom_with_the_most_spin_Å": 1.88, "neighbours": "4 N at 1.88 to 1.89 Å", "spin_on_each_atom": {"HSE06": -0.001, "DD-PBE0": -0.001, "r²SCAN": -0.003, "PBEsol": 0.001, "PBEsol on the mesh": 0.001}, "spin_in_its_sphere_in_HSE06": {"s": -0.003, "p": -0.005, "d": 0.004}, "isotropic_a_MHz": {"HSE06": -14.7, "DD-PBE0": -14.6, "r²SCAN": -15.2, "PBEsol": -12.2, "PBEsol on the mesh": -12.0}, "axial_b_MHz": {"HSE06": 0.52, "DD-PBE0": 0.52, "r²SCAN": 0.4, "PBEsol": 0.46, "PBEsol on the mesh": 0.46}, "principal_values_in_HSE06_MHz": [-15.3, -15.2, -13.7], "axis_of_b_in_HSE06": "0.90 -0.10 -0.43", "quadrupole_coupling_eQVzz/h_MHz": {"HSE06": 3.02, "DD-PBE0": 3.02, "r²SCAN": 2.83, "PBEsol": 2.78, "PBEsol on the mesh": 2.74}, "η_in_HSE06": 0.66}, {"nucleus": "²⁷Al", "count": 2, "place_Å": "2.18 3.04 0.29", "from_the_nearest_atom_with_the_most_spin_Å": 1.88, "neighbours": "4 N at 1.87 to 1.89 Å", "spin_on_each_atom": {"HSE06": 0.002, "DD-PBE0": 0.002, "r²SCAN": -0.001, "PBEsol": 0.002, "PBEsol on the mesh": 0.002}, "spin_in_its_sphere_in_HSE06": {"s": -0.003, "p": -0.005, "d": 0.005}, "isotropic_a_MHz": {"HSE06": -14.1, "DD-PBE0": -14.0, "r²SCAN": -14.6, "PBEsol": -11.8, "PBEsol on the mesh": -11.3}, "axial_b_MHz": {"HSE06": 0.65, "DD-PBE0": 0.65, "r²SCAN": 0.51, "PBEsol": 0.51, "PBEsol on the mesh": 0.49}, "principal_values_in_HSE06_MHz": [-15.0, -14.6, -12.8], "axis_of_b_in_HSE06": "0.86 0.12 0.50", "quadrupole_coupling_eQVzz/h_MHz": {"HSE06": 3.28, "DD-PBE0": 3.28, "r²SCAN": 3.11, "PBEsol": 3.14, "PBEsol on the mesh": 3.11}, "η_in_HSE06": 0.47}, {"nucleus": "²⁷Al", "count": 2, "place_Å": "0.59 2.14 -2.32", "from_the_nearest_atom_with_the_most_spin_Å": 1.89, "neighbours": "4 N at 1.88 to 1.89 Å", "spin_on_each_atom": {"HSE06": 0.003, "DD-PBE0": 0.003, "r²SCAN": 0.001, "PBEsol": 0.005, "PBEsol on the mesh": 0.005}, "spin_in_its_sphere_in_HSE06": {"s": -0.003, "p": -0.004, "d": 0.004}, "isotropic_a_MHz": {"HSE06": -12.8, "DD-PBE0": -12.7, "r²SCAN": -13.2, "PBEsol": -10.4, "PBEsol on the mesh": -10.4}, "axial_b_MHz": {"HSE06": 0.62, "DD-PBE0": 0.62, "r²SCAN": 0.54, "PBEsol": 0.55, "PBEsol on the mesh": 0.56}, "principal_values_in_HSE06_MHz": [-13.6, -13.3, -11.6], "axis_of_b_in_HSE06": "0.00 0.58 0.81", "quadrupole_coupling_eQVzz/h_MHz": {"HSE06": 4.35, "DD-PBE0": 4.34, "r²SCAN": 4.06, "PBEsol": 3.84, "PBEsol on the mesh": 3.79}, "η_in_HSE06": 0.23}, {"nucleus": "¹⁴N", "count": 2, "place_Å": "2.15 4.83 -0.34", "from_the_nearest_atom_with_the_most_spin_Å": 2.9, "neighbours": "4 Al at 1.89 to 1.90 Å", "spin_on_each_atom": {"HSE06": 0.037, "DD-PBE0": 0.038, "r²SCAN": 0.042, "PBEsol": 0.048, "PBEsol on the mesh": 0.042}, "spin_in_its_sphere_in_HSE06": {"s": 0.002, "p": 0.028}, "isotropic_a_MHz": {"HSE06": 2.07, "DD-PBE0": 2.03, "r²SCAN": 2.5, "PBEsol": 1.42, "PBEsol on the mesh": 1.65}, "core's_part_of_a_in_HSE06_MHz": -1.02, "axial_b_MHz": {"HSE06": 1.12, "DD-PBE0": 1.13, "r²SCAN": 1.24, "PBEsol": 1.31, "PBEsol on the mesh": 1.16}, "principal_values_in_HSE06_MHz": [4.3, 0.95, 0.94], "axis_of_b_in_HSE06": "0.54 0.84 0.03", "quadrupole_coupling_eQVzz/h_MHz": {"HSE06": 0.11, "DD-PBE0": 0.11, "r²SCAN": 0.13, "PBEsol": 0.16, "PBEsol on the mesh": 0.11}, "η_in_HSE06": 0.73}, {"nucleus": "²⁷Al", "count": 2, "place_Å": "-2.62 0.44 0.33", "from_the_nearest_atom_with_the_most_spin_Å": 3.83, "neighbours": "3 N at 1.86 to 1.87 Å and 1 S at 2.25 Å", "spin_on_each_atom": {"HSE06": 0.01, "DD-PBE0": 0.01, "r²SCAN": 0.011, "PBEsol": 0.013, "PBEsol on the mesh": 0.013}, "spin_in_its_sphere_in_HSE06": {"p": 0.003, "d": 0.002}, "isotropic_a_MHz": {"HSE06": 1.99, "DD-PBE0": 2.04, "r²SCAN": 2.41, "PBEsol": 1.98, "PBEsol on the mesh": 3.88}, "axial_b_MHz": {"HSE06": 0.79, "DD-PBE0": 0.8, "r²SCAN": 0.84, "PBEsol": 1.0, "PBEsol on the mesh": 0.96}, "principal_values_in_HSE06_MHz": [3.57, 1.35, 1.04], "axis_of_b_in_HSE06": "0.90 -0.31 -0.30", "quadrupole_coupling_eQVzz/h_MHz": {"HSE06": 9.2, "DD-PBE0": 9.2, "r²SCAN": 8.78, "PBEsol": 8.82, "PBEsol on the mesh": 8.75}, "η_in_HSE06": 0.14}, {"nucleus": "¹⁴N", "count": 2, "place_Å": "3.70 -3.26 -0.34", "from_the_nearest_atom_with_the_most_spin_Å": 2.9, "neighbours": "4 Al at 1.89 to 1.90 Å", "spin_on_each_atom": {"HSE06": 0.03, "DD-PBE0": 0.03, "r²SCAN": 0.034, "PBEsol": 0.039, "PBEsol on the mesh": 0.039}, "spin_in_its_sphere_in_HSE06": {"s": 0.002, "p": 0.022}, "isotropic_a_MHz": {"HSE06": 1.73, "DD-PBE0": 1.71, "r²SCAN": 2.07, "PBEsol": 1.26, "PBEsol on the mesh": 1.41}, "core's_part_of_a_in_HSE06_MHz": -0.81, "axial_b_MHz": {"HSE06": 0.91, "DD-PBE0": 0.91, "r²SCAN": 1.01, "PBEsol": 1.08, "PBEsol on the mesh": 1.06}, "principal_values_in_HSE06_MHz": [3.55, 0.83, 0.82], "axis_of_b_in_HSE06": "-0.45 0.89 -0.04", "quadrupole_coupling_eQVzz/h_MHz": {"HSE06": -0.04, "DD-PBE0": -0.04, "r²SCAN": -0.05, "PBEsol": -0.06, "PBEsol on the mesh": -0.06}}], "agreement_between_methods": {"about": "Each is against HSE06. The overlap is 1 − Σ|s − s′|/Σ(|s| + |s′|) over all atoms, and is 1 where their spins are the same. The counts and the mean are over the shells above that have a principal value of 5 MHz or more in HSE06, and the mean is of the changes' sizes, in the principal value whose axis lies nearest to that of HSE06's largest. DD-PBE0 has nearly HSE06's share of exact exchange in this host, so their agreement is little test.", "DD-PBE0": {"overlap_of_the_atoms'_spins": 1.0, "shells_with_the_same_sign_of_a": "5 of 5", "same_strongest_shell": true, "mean_change_in_the_largest_principal_value_percent": 1}, "r²SCAN": {"overlap_of_the_atoms'_spins": 0.97, "shells_with_the_same_sign_of_a": "5 of 5", "same_strongest_shell": true, "mean_change_in_the_largest_principal_value_percent": 6}, "PBEsol": {"overlap_of_the_atoms'_spins": 0.87, "shells_with_the_same_sign_of_a": "5 of 5", "same_strongest_shell": true, "mean_change_in_the_largest_principal_value_percent": 22}}, "host_crystal": {"space_group": "P6_3mc", "primitive_cell_Å": ["3.1071 0.0000 0.0000", "-1.5536 2.6908 0.0000", "0.0000 0.0000 4.9789"], "supercell_matrix": [[-4, 0, 0], [1, -2, 2], [2, 5, 0]], "nearest_image_Å": 12.4}, "run_times": ["a rough start in PBEsol or PBEsol+U, an HSE06 relaxation, and the couplings in HSE06 and then in the three other methods, and in PBEsol on a mesh, in VASP (159 atoms): 2,365 s on 16 vCPUs (AMD EPYC)."]}